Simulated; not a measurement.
{"film": "amorphous In–Ga–Zn oxide (In:Ga:Zn = 2:2:1)", "defect": "one F in place of an O", "series": "F atoms in place of O in amorphous In–Ga–Zn oxide (In:Ga:Zn = 2:2:1), from site to site", "method": "Plane-wave PAW DFT in our DFT code, at the one k-point (¼, ¼, ¼) and at the film's own fixed lattice. r²SCAN found the structures, with the middle of a smooth cutoff at 330 eV in the searches and then at 540 eV. HSE06, DD-PBE0 and HISS are single points at those structures, at 510 eV. DD-PBE0 has 1/ε∞ = 0.278 of exact exchange, by the film's calculated ε∞, and HISS is a double range-separated hybrid. An even number of electrons was relaxed without spin, and then tested for a lower magnetic state in r²SCAN, but not in the hybrids. \"HSE06, relaxed\" is no single point, but has each structure converged again in HSE06. At each charge DFT relaxed starting structures about the site. Where a first round of those gave a form of the wanted sort, with an even number of electrons, a learned potential proposed more. The lowest form of that sort was taken, which needn't be the lowest in the cell. Where hops were searched, it then settled, step by step, into any lower minimum that it reaches with its charge kept, either over less than 0.2 eV or, if that minimum is no hop away, by a way no higher than its lowest hop. The film wasn't annealed about it. At +1 it's the ion F⁻ at the chosen O's site, or within 2.5 Å of it. At −1, r²SCAN searched for a form that traps two further electrons on metals, of which one lies within 4.2 Å of that site or of the ion. Where there is none, or the level (+1/−1) lies over the conduction edge, it's a shallow donor as far as this search shows, and any such trap is at most metastable. Its starts had the ion at or beside its site, so that form and level are for an ion that has had no time to diffuse away. Parting into a neutral vacancy and a distant ion is often lower, and is estimated apart, where both were calculated. That adds the vacancy's formation energy to that of the added ion that is its cell's lowest in r²SCAN, with no interaction or barrier. Charge 0 wasn't searched, since all three traps of one electron that we tested gave it to the band in a larger cell. A formation energy has the Fermi level at the same method's conduction edge, counts F from ½F₂ and O from ½O₂ at rest, and has Kumagai and Oba's correction for a charge's images. A level (q/q′) is the Fermi level at which those charges' lowest forms tie. Unless they say otherwise, levels are counted from the same method's conduction edge in the perfect cell, with its atoms at rest, so a positive one is in the band. The valence edge is that cell's highest filled level, and a level under it means that the holes would rather be in the band. Two charges' forms may lie at different places, and what is calculated from both then includes the energy of that move. The edges are from a 2×2×2 mesh through Γ. Electrons that spread over more than a quarter of the atoms are the band's, and give no value. Atoms' charges and spins, lengths and harmonic wavenumbers are r²SCAN's, the last with all but the defect's own atoms held. A free energy adds the ideal gases, those atoms' modes and an O₂'s spin states, less the chosen O's three modes for each O of the film that those atoms include or replace, and no other change in the film's vibrations or edges. To see whether the glass itself had relaxed, each of r²SCAN's forms was undone and relaxed, which can miss a gain. A form one hop away wasn't, and may include one. It's the end of a hop that was recorded, and others may end lower. In, Ga and Zn count as bonded to O, F or N within 2.65, 2.35 and 2.5 Å, and to Cl within 0.35 more. Two anions are bonded within 2.1 Å, or 2.3 with Cl. A metal's count of O leaves out an added O₂. Its bond to O is broken or made if it passes that length by 0.15 Å on both sides. Coordinates are in Å from the middle of the defect's anions, or from the O that has most of a lone hole, as are a form's distances to the chosen site and to other forms. The film's change leaves out any atom that is added or taken out, with its bonds.", "film's_making": "The film is modelled by 8 cubic, periodic and stoichiometric cells of 168 atoms, with no surface and no hydrogen of their own. A learned potential cooled each from a melt, at 10 K/ps from 1,900 to 700 K, at no pressure. r²SCAN relaxed the cells to zero pressure, though a cube keeps a shear stress of about 1 GPa, and aged them: it put a vacancy (neutral, and +2) or a proton at each O, or a hydride beside each metal atom, relaxed, undid that and relaxed again, and kept any form that was over 0.04 eV lower with no O–O or metal–metal bond. A wider search can still find lower ones. A sputtered or ALD film isn't made so, and its structure may differ.", "known_errors": "At 30 sites of ten such defects in three compositions, r²SCAN's search was repeated with up to twice the starts and other random shakes. Of their 55 forms, 51 kept their energy within 0.05 eV. The other four differed by 0.3 to 0.5 eV (20 to 35% of r²SCAN's mean gap), two each way, so a search can miss a lower form. The two that fell were among the five traps beside F or Cl, so the level (+1/−1) may well be too high, there by 0.15 eV. In cells four times as large, relaxed again in r²SCAN at the lower cutoff and with no new search, 55 formation energies moved by 0.13 eV, and 39 levels by 0.12 (root mean squares; both about 9% of that gap). Those of charged added O, of two holes and of two trapped electrons moved by up to 0.5. At the same structures, 16 r²SCAN levels differed in VASP by 0.04 eV, and 47 formation energies by 0.08 (root mean squares; 3 and 6% of that gap). From each method's conduction edge, 27 two-electron levels of added O, and of N, F or Cl in an O's place, lay on average 0.60 eV higher in r²SCAN than in the RPA with G₀W₀'s edge, and 0.42 higher in HSE06 (20 and 14% of G₀W₀'s gap). DD-PBE0's and HISS's differed from the RPA's by 2 and 4% of it (root mean squares).", "lab_check": "No energy or level of this defect in an amorphous film was compared with a measurement, so those and their trends with composition are unchecked. In crystals, the enthalpies of making ZnF₂ and GaF₃ from their metals' oxides and F₂, with O₂ given off, were compared with measured ones, at 298 K and with r²SCAN's harmonic modes. HSE06's were 2.5% off (0.05 eV for each F; a root mean square), within our bar of 0.2 eV, r²SCAN's and DD-PBE0's 3%, and HISS's 6%. In crystalline In₂O₃ and ZnO, r²SCAN's search found no form that traps further electrons. That agrees with measured films of In₂O₃ and (Mg,Zn)O, in which F is a shallow donor, though most of their F gives no carrier. HSE06's gap of amorphous InGaZnO₄ is 21% under measured ones, and DD-PBE0's and HISS's are 8 to 9% over.", "cell": {"atoms": "In28 Ga28 Zn14 O98", "side_Å": 12.85, "film's_density_g/cm³": 5.88}, "site": "cell 7, site 162 (InGa2), an O that was chosen at random, apart from its cell's others", "that_O_in_the_perfect_film": {"its_metals_(and_how_many_O_each_has)": "Ga at 1.83 Å (4 O), Ga at 1.99 Å (6 O), In at 2.14 Å (6 O)", "Bader_charge_e": -1.31, "electron's_potential_energy_over_the_mean_at_O_eV": 0.39, "atoms_within_3.5_Å_of_it_xyz": "O 0.00 0.00 0.00; Ga 1.17 0.16 1.39; Ga 0.44 -1.90 -0.41; In -1.81 0.06 -1.14; O 1.69 -1.67 1.20; O -0.91 -1.85 -1.82; O 1.73 -1.33 -1.76; O -0.79 -2.70 0.87; O -1.87 0.23 2.29; O -0.56 0.82 -2.80; Zn 0.90 1.88 -2.13; O 2.31 1.60 1.10; O -2.57 1.77 -0.10; Ga -1.85 1.94 1.64; O -0.18 2.64 1.84; O 0.24 3.12 -0.82; O -3.21 -1.16 0.22; O 1.11 0.26 3.31"}, "cell's_gap_eV": {"r²SCAN": 1.27, "HSE06": 2.4, "DD-PBE0": 3.38, "HISS": 3.34, "HSE06, relaxed": 2.41}, "calculated_static_permittivity_in_the_correction": 12.5, "charges": [{"charge": "+1", "starting_structures": "26", "it_is": "a fluoride ion", "its_anions": [{"atom": "F", "its_metals_(and_how_many_O_each_has)": "Ga at 1.90 Å (3 O), In at 2.34 Å (5 O)", "Bader_charge_e": -0.8}], "from_the_chosen_site_Å": 0.22, "film's_change": {"furthest_move": "O by 0.24 Å"}, "atoms_within_3.5_Å_xyz": "F 0.00 0.00 0.00; Ga 1.33 -0.03 1.35; In -1.90 -0.11 -1.37; Ga 0.52 -2.27 -0.56; O 1.70 -1.81 0.98; O -1.81 0.01 2.17; O -0.88 -1.99 -1.86; O 2.36 1.42 0.99; O 1.72 -1.50 -1.83; Ga -1.80 1.73 1.54; O -2.51 1.55 -0.21; O -0.13 2.43 1.72; O -0.53 0.63 -2.88; Zn 0.95 1.71 -2.30; O 0.28 2.90 -0.95; O -0.73 -2.89 0.76; Ga 1.52 2.96 0.40; O 1.17 0.06 3.22; O -3.16 -1.35 0.11", "its_own_atoms'_wavenumbers_cm⁻¹": [416, 215, 196], "formation_energy_eV": {"r²SCAN": -1.16, "HSE06": -0.97, "DD-PBE0": -0.58, "HISS": -0.65, "HSE06, relaxed": -0.92}, "of_which_the_images'_correction_in_r²SCAN_eV": 0.11, "to_add_for_a_free_energy_eV": {"against": "1 bar of F₂ and 0.2 bar of O₂", "100 °C": -0.07, "250 °C": -0.1, "400 °C": -0.13}}, {"charge": "−1", "starting_structures": "46, of which 36 shared their charge with a band, or had no bond to hold it", "it_is": "a fluoride ion, with two electrons trapped near it", "its_anions": [{"atom": "F", "its_metals_(and_how_many_O_each_has)": "Ga at 1.85 Å (3 O), Ga at 2.16 Å (5 O)", "Bader_charge_e": -0.77}], "trapped_electrons": {"of_the_highest_filled_level": "In with 2 O has 38% (and gains 1.02 e)"}, "from_the_chosen_site_Å": 0.22, "film's_change": {"furthest_move": "In by 2.40 Å", "move_over_0.5_Å": "1 In, 1 Ga and 1 O", "bonds_broken": "3 In–O and 1 Ga–O", "bonds_made": "1 Ga–O"}, "atoms_within_3.5_Å_xyz": "F 0.00 0.00 0.00; Ga 1.33 0.04 1.28; Ga 0.32 -2.04 -0.62; O 1.67 -1.76 0.96; O 1.64 -1.35 -1.86; O 2.31 1.52 0.87; O -1.95 0.10 2.18; O -0.82 -2.77 0.73; O -0.20 2.50 1.65; O -0.94 -2.03 -2.01; Ga -1.90 1.81 1.58; Zn 0.95 1.84 -2.44; O 0.18 3.02 -1.08; O -2.67 1.87 -0.08; O -0.56 0.90 -3.15; Ga 1.43 3.03 0.29; O 1.15 0.17 3.15", "its_own_atoms'_wavenumbers_cm⁻¹": [472, 248, 190], "trapped_electrons'_Kohn–Sham_level_from_the_conduction_edge_eV": {"r²SCAN": -0.09, "HSE06": -0.59, "DD-PBE0": -1.42, "HISS": -1.02, "HSE06, relaxed": -0.79}, "formation_energy_eV": {"r²SCAN": 0.99, "HSE06": 0.72, "DD-PBE0": 0.33, "HISS": 0.49, "HSE06, relaxed": 0.66}, "of_which_the_images'_correction_in_r²SCAN_eV": 0.11, "to_add_for_a_free_energy_eV": {"against": "1 bar of F₂ and 0.2 bar of O₂", "100 °C": -0.06}}], "between_the_charges'_forms_in_r²SCAN_Å": {"+1 and −1": 0.2}, "levels_from_the_conduction_edge_eV": {"(+1/−1)": {"r²SCAN": 1.08, "HSE06": 0.84, "DD-PBE0": 0.45, "HISS": 0.57, "HSE06, relaxed": 0.79}}, "stablest_of_these_charges_at_the_conduction_edge,_before_any_hop": {"r²SCAN": "+1", "HSE06": "+1", "DD-PBE0": "+1", "HISS": "+1", "HSE06, relaxed": "+1"}, "those_methods_agree_on_it": true, "notes": ["At charge −1, in r²SCAN, the highest filled level lies over the conduction edge or within 0.3 eV of it, so in a larger cell the band may take its electrons.", "In r²SCAN, HSE06, DD-PBE0, HISS and relaxed HSE06 it's a shallow donor here, unless the ion can leave its site behind, and this form at −1 is at most metastable."], "note_on_the_runs": "A run of rough relaxations has up to four, with the time of all and the steps of the longest.", "run_times": ["rough r²SCAN relaxations of a search, in our DFT code, 24 runs (168 atoms): 73 to 1,331 s each on 4 vCPUs (AMD EPYC, Intel Xeon).", "relaxations with a learned potential, and not DFT (168 atoms): 8 s on one shared H100.", "r²SCAN relaxation and single point, in our DFT code, 3 runs (168 atoms): 324 to 592 s each on 8 vCPUs (Intel Xeon).", "single points in HSE06, DD-PBE0, HISS, with the search for lower states, in our DFT code, 2 runs (168 atoms): 41 to 43 s each on one H100.", "HSE06 relaxation and single point, in our DFT code, 2 runs (168 atoms): 26 to 27 s each on one H100.", "r²SCAN force constants by finite differences, in our DFT code, 3 runs (168 atoms): 208 to 301 s each on 8 vCPUs (AMD EPYC, Intel Xeon).", "the molecule F₂ in each method, with its modes, in our DFT code (2 atoms): 147 s on 8 vCPUs (AMD EPYC).", "the molecule O₂ in each method, in our DFT code (2 atoms): 53 s on one H100.", "rough r²SCAN relaxations of a search, in our DFT code (168 atoms): 57 s on 8 vCPUs (AMD EPYC).", "r²SCAN relaxation and single point, in our DFT code (168 atoms): 15 s on one H200.", "single points in HSE06, DD-PBE0, HISS, with the search for lower states, in our DFT code (168 atoms): 37 s on one H200.", "HSE06 relaxation and single point, in our DFT code (168 atoms): 31 s on one H200.", "single points in r²SCAN, HSE06, DD-PBE0, HISS, with the search for lower states, in our DFT code (168 atoms): 126 s on one H200.", "single points in HSE06, with the search for lower states, in our DFT code (168 atoms): 37 s on one H200."]}